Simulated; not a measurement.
{"formula": "Pd6Cu5Sn", "space_group": "Cmmm", "property": "relaxed structure and formation energy", "method": {"name": "r²SCAN", "program": "dft", "known_error": "On alloys and other crystals with few anions or none in our tests, it missed measured formation enthalpies by 0.05 eV per atom and volumes by 1.5% on average. Its competing phases and elements may have used any of our builds. Put on one zero, their energies agreed within 0.13 meV per atom in nine of ten, but about one magnetic run in fifty ended in another state."}, "notes": ["A learned potential took the relaxation's first steps, and DFT finished it. No distortion of lower symmetry was looked for, except any that an order of spins or orbitals brings, so the crystal may be unstable against one.", "The values with spin–orbit coupling rest on a further run, with no atom moved. All the others leave it out.", "The hull is built from a list of measured and predicted phases of these elements, in the same method. Most of those were relaxed by a learned potential and then loosely by DFT, which in a few left the potential's cell as it was.", "In our tests the cohesive energies of 22 transition metals missed by 0.4 eV per atom on average, and a compound carries its elements' errors in proportion.", "The states at the Fermi level are averaged over about 0.1 eV.", "A label such as Pd1 counts that element's sites, in the structure's order.", "The formation energy is relative to fcc Pd (ferromagnetic in r²SCAN, unlike the real metal; the moments lower that metal by about 10 meV per Pd atom), fcc Cu and grey Sn.", "Our list of phases has no other structure of this formula, so none was compared.", "r²SCAN puts grey tin, the reference for Sn, about 0.1 eV per atom too far below white tin, the metal (against the real difference in Mehl et al., arXiv:2010.07168). So a metal's formation energy can be about 0.1 eV too high for each Sn atom, as our fit to measured intermetallics also finds, with a wide scatter. That changes its energy above the hull only where elemental Sn is a competing phase."], "structure": {"cell": {"a": 4.289, "b": 12.827, "c": 6.055}, "sites": [["Pd", "4k", 0, 0, 0.2424], ["Pd", "8n", 0, 0.3311, 0.2445], ["Cu", "2b", 0.5, 0, 0], ["Cu", "4i", 0, 0.1663, 0], ["Cu", "4j", 0, 0.1705, 0.5], ["Sn", "2c", 0.5, 0, 0.5]], "relaxed_in": "r²SCAN", "before_relaxation": {"source": "a calculated one from the Open Quantum Materials Database", "space_group": "Cmmm", "cell": {"a": 4.147, "b": 12.407, "c": 6.707}, "sites": [["Pd", "4k", 0, 0, 0.2426], ["Pd", "8n", 0, 0.3319, 0.2431], ["Cu", "2b", 0.5, 0, 0], ["Cu", "4i", 0, 0.1665, 0], ["Cu", "4j", 0, 0.1732, 0.5], ["Sn", "2c", 0.5, 0, 0.5]]}}, "values": {"formation_energy_eV_per_atom": -0.251, "energy_above_hull_meV_per_atom": 0, "cohesive_energy_eV_per_atom": 4.2, "band_gap_eV": 0.0, "states_at_fermi_level_per_eV_per_atom": 0.22, "unenhanced_sommerfeld_coefficient_mJ_per_K2_per_mol_of_atoms": 0.53, "density_g_per_cm3": 10.72, "volume_Å3_per_atom": 13.88, "magnetic_order": "none", "formation_energy_with_spin_orbit_eV_per_atom": -0.248, "band_gap_with_spin_orbit_eV": 0.0, "states_at_fermi_level_with_spin_orbit_per_eV_per_atom": 0.22, "dimensions_of_bonding": 3, "is_polar": false, "nearest_neighbours_Å": {"Pd–Cu": 2.58, "Pd–Sn": 2.65}, "neighbours": {"Pd1": "6 Cu (2 at 2.59, 2 at 2.60 and 2 at 2.69 Å), 2 Sn at 2.65 Å and 6 Pd (1 at 2.94, 4 at 3.05 and 1 at 3.12 Å)", "Pd2": "7 Cu at 2.58 to 2.64 Å, 1 Sn at 2.66 Å and 6 Pd at 2.96 to 3.09 Å", "Cu1": "8 Pd (4 at 2.60 and 4 at 2.62 Å), 4 Cu at 3.03 Å and 2 Sn at 3.03 Å", "Cu2": "8 Pd (2 at 2.58, 2 at 2.59 and 4 at 2.61 Å) and 6 Cu at 3.03 Å", "Cu3": "8 Pd (2 at 2.58, 4 at 2.64 and 2 at 2.69 Å), 4 Cu (2 at 2.96 and 2 at 3.03 Å) and 2 Sn at 3.06 Å", "Sn": "8 Pd (4 at 2.65 and 4 at 2.66 Å) and 6 Cu (2 at 3.03 and 4 at 3.06 Å)"}, "lowest_mixture_of_other_formulas": [{"formula": "Pd3Cu4", "space_group": "R-3", "share_of_atoms": 0.467, "formation_energy_eV_per_atom": -0.121, "structure_is_from": "Alexandria"}, {"formula": "Pd3Sn", "space_group": "Pm-3m", "share_of_atoms": 0.333, "formation_energy_eV_per_atom": -0.5, "structure_is_from": "the Materials Project"}, {"formula": "PdCu3", "space_group": "P4/mmm", "share_of_atoms": 0.2, "formation_energy_eV_per_atom": -0.102, "structure_is_from": "the Materials Project"}], "energy_above_that_mixture_meV_per_atom": -7}, "notes_on_the_results": {"notes": ["No lower state came from starting with parallel spins."]}, "run_times": {"relaxation_and_ground_state": ["The learned potential PET-MAD, first guess at the structure, which DFT may not use (12 atoms): 14 s on 4 vCPUs (AMD EPYC).", "r²SCAN single point, 5 runs (12 atoms): from 17 s (72 k-points, spin-polarised) to 44 s (540 k-points) on 4 vCPUs (AMD EPYC), summing to 2.2 min.", "r²SCAN relaxation, 3 runs (12 atoms): from 9 s (216 k-points, 2 steps) to 33 s (540 k-points, 9 steps) on 16 vCPUs (AMD EPYC), summing to 59 s.", "r²SCAN single point with band energies (12 atoms, 270 k-points, bands at 238 k-points): 18 s on 16 vCPUs (AMD EPYC).", "r²SCAN single point with density of states (12 atoms, 144 k-points, 1,152-point k-mesh for the density of states): 11 s on 16 vCPUs (AMD EPYC).", "r²SCAN+SOC single point with density of states (12 atoms, 144 k-points, 1,152-point k-mesh for the density of states): 46 s on 16 vCPUs (AMD EPYC).", "Together these used 46 vCPU-minutes."]}}